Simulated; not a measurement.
{"formula": "Fe5O4F8", "space_group": "Cmmm", "property": "magnetocrystalline anisotropy and orbital moments", "method": {"name": "r²SCAN with spin–orbit coupling, in the projected form, by second variation", "program": "dft", "known_error": "Our tests hardly cover such a crystal, and so don't give its error. r²SCAN has no unique form for spins that can tilt. On 60 random magnets with small cells, in the DFT code but with older PAW data and coarser k-meshes, the spin–orbit part in its multicollinear form, which we trust less, differed from the projected form's by a median of 21%, and had the other sign for 6. In the projected form, second variation came within 10% of self-consistent runs for 56 of the 58 of those that had both."}, "notes": ["These values belong to the calculated collinear order, which may well not be the real one, and another order would have others.", "The anisotropy field is 2K/M, the magnetic hardness is √(K/μ₀M²), and the bound on the energy product is for a coercivity as large as that field.", "The anisotropy is for 0 K, and includes the dipolar energy. We haven't tested the orbital moments against measurements.", "The remaining notes are on the crystal's structure and ground state.", "In our tests on five chlorides and bromides, the gap in r²SCAN with a U was up to 1.5 eV too narrow. We have tested no fluoride, whose gap may be several eV too narrow.", "r²SCAN+U can choose the wrong magnetic order, or give one to a crystal that really has none."], "caution": "Some of these results are doubtful; see the notes after them.", "values": {"anisotropy_constant_MJ_per_m3": 0.31, "anisotropy_energy_meV_per_magnetic_atom": 0.075, "easy_axis": "b", "hard_axis": "a", "direction_is_clear_of_the_known_error": null, "anisotropy_field_T": 3.2, "magnetic_hardness_parameter": 2.58, "bound_on_the_energy_product_kJ_per_m3": 12, "spin_magnetisation_T": 0.24, "orbital_moments_μB": {"spins along b": {"Fe1": 0.001, "Fe2": 0.014, "Fe3": 0.016, "O": 0.002}, "spins along c": {"Fe1": 0.015, "Fe2": 0.013, "Fe3": 0.015, "O": -0.001}}}, "structure": {"cell": {"a": 6.369, "b": 6.869, "c": 8.789}, "sites": [["Fe", "2a", 0, 0, 0], ["Fe", "4k", 0, 0, 0.327], ["Fe", "4l", 0, 0.5, 0.1804], ["O", "8o", 0.1958, 0, 0.156], ["F", "4h", 0.194, 0, 0.5], ["F", "4i", 0, 0.3091, 0], ["F", "8n", 0, 0.2889, 0.322]], "relaxed_in": "r²SCAN+U (U = 2.5 eV on Fe)", "starting_structure": "a calculated one from the Materials Project"}, "ground_state": {"method": "r²SCAN+U", "program": "dft", "energy_above_hull_meV_per_atom": 63, "magnetic_order": "ferrimagnetic", "kind_of_order_is_decided_in_this_method": false}, "notes_on_the_results": {"notes": ["In the calculated order, spins are parallel out to 3.17 Å, and opposed in all of the Fe2–Fe3 pairs at 3.44 Å and in all of the Fe1–Fe3 pairs at 3.56 Å. An element's sites are numbered as they come in the structure. The real crystal's pattern can be another.", "These values may be far off, even in sign, since it is an insulator whose Fe has 4 of one spin's d orbitals, and none of the other's, over 80% full.", "Spin–orbit coupling is added to the collinear state by second variation. In r²SCAN the spin moments within atomic spheres are Fe1 3.08, Fe2 3.92, Fe3 −3.85, O 0.09, F1 0.17, F2 −0.05, F3 −0.03 μB. This calculation leaves out the U, so its moments and gap differ from the ground state's. Without spin–orbit coupling, and on a rough k-mesh, the gap is about 1.1 eV.", "The easiest direction comes out as b. Spins along c cost 0.075 meV per magnetic atom more, and along a, the hardest, 0.180. The barrier between the first two is K = 0.311 MJ/m³, to within about 0.001 from the k-points and their smearing. In our tests on insulators semilocal functionals have missed by as much as this K, so which direction is easiest is in some doubt.", "In meV per magnetic atom, the energy along c less that along b is made of +0.164 from spin–orbit coupling in second variation and −0.089 from the dipolar fields between the atoms (without a sample's shape). Half the change in each element's spin–orbit energy is Fe +0.174, O +0.003, F −0.014. That splits what two elements cause together equally between them, and would add up to the first part if second order were exact.", "Orbital moments are means over a site's atoms, projected on orthogonalised (Löwdin) atomic orbitals, in second variation, and positive where parallel to the atom's spin.", "The dipolar part is summed over the spin density of the run without spin–orbit coupling. It leaves out each atom's field on itself, taking an atom to be all the points that lie nearest to it. With touching spheres as the atoms, it would be −0.083 meV per magnetic atom, in place of −0.089.", "In its projected form, r²SCAN sees the spin density only along the direction that is being tested, so a tilt of the spins away from that direction has no exchange field.", "The finest k-mesh has 600 points, with a smearing of 0.05 eV. The directions are compared by their free energies at that smearing. The PAW data and the cutoff, of 627 eV, are the defaults of the DFT code.", "The remaining notes are on the crystal's structure and ground state.", "Learned potentials relaxed some other structures of this formula and put them higher, and DFT didn't calculate them, so one may still be lower.", "The magnetic order is undecided, since the lowest states are too close to rank with confidence.", "The gap depends on the order: in r²SCAN+U and on the same k-points, another state, with opposed spins and no net moment, has a gap that is 0.10 eV wider."]}, "run_times": {"this_property": ["r²SCAN single point (17 atoms, 75 k-points, spin-polarised): 22 s on 4 vCPUs (Intel Xeon).", "NumPy and SciPy, dipolar sum over the spin density: 16 s on 4 vCPUs (Intel Xeon).", "r²SCAN single point with force-theorem magnetic anisotropy, continued from the converged state (17 atoms, 75 k-points, 600-point k-mesh for the non-self-consistent bands, spin-polarised): 3.3 min on 4 vCPUs (Intel Xeon).", "Together these used 16 vCPU-minutes."]}}